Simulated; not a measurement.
{"formula": "Sc2NiSn2", "space_group": "C2/m", "property": "optical response and colour of a metal", "method": {"name": "r²SCAN", "program": "dft", "known_error": "In our tests on 21 metals, its reflectance near 633 nm missed the measured one by 4 percentage points in the median, but by 19 to 28 in copper, TiN and AuAl₂, and in an earlier test by 38 in VN."}, "notes": ["The spectrum is that of independent particles, without local fields or spin–orbit coupling. The free electrons' damping isn't calculated, but taken as 0.1 eV. The transitions between bands are smeared by 0.1 eV, and their lifetimes, which would smooth peaks and dips, are left out.", "A reflectance is a flat surface's at normal incidence, and the colour is that of its mirror reflection in daylight. They and ε are means over polarisations. The film is free-standing and has that mean ε, and the sunlight is AM1.5G. The sphere is far smaller than the wavelength, and a value for a range is a mean over photon energy.", "The lowest plasmon is taken as the first energy at which ε₁ rises through zero with an ε₂ under 2, or under 5 if that zero is sharp. The strongest peak of energy loss can lie far higher. Over 8 eV ε₁ often grazes zero, so the plasmon can be many eV wide, and another zero could have counted. Its energy hasn't been tested against measurement."], "values": {"unscreened_plasma_energy_of_free_electrons_eV": 2.64, "least_unscreened_plasma_energy_over_polarisations_eV": 2.26, "polarisation_of_plasmon_and_onset": "in the direction in which the crystal conducts best", "lowest_plasmon_eV": 14.64, "interband_onset_eV": null, "reflectance_percent": {"450 nm": 46, "550 nm": 45, "633 nm": 48, "650 nm": 49}, "permittivity_at_633_nm": {"ε1": 2.3, "ε2": 17}, "interband_ε2": {"0.5 eV": 51, "0.75 eV": 31, "1 eV": 26, "1.25 eV": 20, "1.5 eV": 19, "2 eV": 16, "3 eV": 12, "5 eV": 11}, "colour_CIELAB": {"L*": 73, "a*": 2, "b*": 0, "C*": 2}, "sunlight_absorbed_by_an_opaque_piece_percent": 49, "daylight_through_a_10_nm_film_percent": 29, "width_of_hyperbolic_range_eV": 0.0, "absorption_of_a_small_sphere_in_water_um2_per_um3": {"400 to 700 nm": 15, "700 to 1350 nm": 6.2}, "mean_interband_ε2_from_800_to_2500_nm": 27}, "structure": {"cell": {"a": 10.362, "b": 4.235, "c": 10.354, "beta": 116.04}, "sites": [["Sc", "4i", -0.0002, 0, 0.1691], ["Sc", "4i", 0.1784, 0, 0.6207], ["Ni", "4i", 0.2896, 0, 0.1716], ["Sn", "4i", 0.3407, 0, 0.9394], ["Sn", "4i", 0.4614, 0, 0.6188]], "relaxed_in": "r²SCAN", "starting_structure": "a guess, made by putting other elements into a known structure and scaling its cell"}, "ground_state": {"method": "r²SCAN", "program": "dft", "energy_above_hull_meV_per_atom": 43, "magnetic_order": "none"}, "notes_on_the_results": {"notes": ["The free electrons' plasma energy is 2.64 eV (2.9 along b, 2.8 at 25° from a and 2.3 at 51° from c). The plasmon is given for light polarised in the direction in which the crystal conducts best. That polarisation's ε₁ first rises through zero at 0.91 eV, but with an ε₂ of 20 that is too damped to count as a plasmon. The lowest zero that is sharp, or has little loss, is the plasmon at 14.64 eV.", "For light polarised in the direction in which the crystal conducts best, the ε₂ of the transitions between bands is already over 1 at 0.3 eV, the lowest energy that is looked at, so no onset is given. A clear window, in which it stays under 1 just above the plasmon, is looked for only where the plasmon lies under 5 eV.", "The absorption of a small sphere of it in water has no strong, clear peak between 0.5 and 5 eV, but rises to 47 μm² per μm³ by 5 eV. The sphere's plasmon needs ε₁ near −3.5 and a small ε₂.", "From 3.61 eV to 4.88 eV, ε₁ is negative for one polarisation and positive for another, and that is the widest of several such stretches. But to count as hyperbolic it has to be larger in size than ε₂ in both, and no such range is 0.05 eV wide. Within that stretch it comes nearest at 4.16 eV, where ε is −1.3 + 10i nearly perpendicular to the ab plane and 2.0 + 11i along b."]}, "run_times": {"this_property": ["r²SCAN single point with independent-particle optics (10 atoms, 300 k-points, 158 bands, k·p interpolation between the k-points): 52 s on 16 vCPUs (AMD EPYC)."]}}